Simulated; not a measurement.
{"formula": "Sr2Ir3Al9", "space_group": "Cmcm", "property": "electric field gradients and quadrupole couplings", "method": {"name": "r²SCAN", "program": "dft", "known_error": "These runs use's own PAW data, which differ from the ground state's."}, "notes": ["The gradients are for atoms at rest. Vzz is the tensor's principal value of largest size. A coupling is the size of eQVzz/h, for the isotope's tabulated quadrupole moment Q (Stone, IAEA, INDC(NDS)-0833, 2021). A site's number counts its element's sites in the structure's order.", "Spin–orbit coupling is left out, which can move the gradients at and beside Ir. In our tests it moved some heavy elements' by next to nothing, and Bi's in Bi₂Se₃ by over half."], "caution": "Some of these results are doubtful; see the notes after them.", "values": {"sites": {"Sr": {"Vzz_1e21_V_per_m2": 5.02, "asymmetry": 0.18, "isotope": "87Sr", "quadrupole_coupling_size_MHz": 37.0, "highest_NQR_line_MHz": 6.15}, "Ir1": {"Vzz_1e21_V_per_m2": -2.02, "asymmetry": 0.78, "Vzz_axis": "at 40° to its shortest bond (to Al)", "isotope": "191Ir", "quadrupole_coupling_size_MHz": 39.9, "highest_NQR_line_MHz": 21.9}, "Ir2": {"Vzz_1e21_V_per_m2": 3.91, "asymmetry": 0.1, "Vzz_axis": "towards a neighbouring Al", "isotope": "191Ir", "quadrupole_coupling_size_MHz": 77.2, "highest_NQR_line_MHz": 38.6}, "Al1": {"Vzz_1e21_V_per_m2": 2.46, "asymmetry": 0.68, "isotope": "27Al", "quadrupole_coupling_size_MHz": 8.71, "highest_NQR_line_MHz": 2.43}, "Al2": {"Vzz_1e21_V_per_m2": 5.53, "asymmetry": 0.09, "isotope": "27Al", "quadrupole_coupling_size_MHz": 19.6, "highest_NQR_line_MHz": 5.87}, "Al3": {"Vzz_1e21_V_per_m2": -2.79, "asymmetry": 0.92, "isotope": "27Al", "quadrupole_coupling_size_MHz": 9.9, "highest_NQR_line_MHz": 2.65}, "Al4": {"Vzz_1e21_V_per_m2": 2.63, "asymmetry": 0.37, "isotope": "27Al", "quadrupole_coupling_size_MHz": 9.32, "highest_NQR_line_MHz": 2.72}}}, "structure": {"cell": {"a": 13.148, "b": 7.753, "c": 9.725}, "sites": [["Sr", "8g", 0.1524, 0.1806, 0.25], ["Ir", "4a", 0, 0, 0], ["Ir", "8e", 0.3325, 0, 0], ["Al", "4c", 0, 0.8729, 0.25], ["Al", "8f", 0, 0.3309, -0.0005], ["Al", "8g", 0.1119, 0.5779, 0.25], ["Al", "16h", 0.1701, 0.1621, 0.5703]], "relaxed_in": "r²SCAN", "starting_structure": "a guess, made by putting other elements into another crystal's structure, and relaxing or resizing it with learned potentials"}, "ground_state": {"method": "r²SCAN", "program": "dft", "energy_above_hull_meV_per_atom": 0, "magnetic_order": "none"}, "notes_on_the_results": {"notes": ["At Ir1, a coarser mesh of k-points changes the gradient by 22%.", "At Ir2, a coarser mesh of k-points changes the gradient by 12%.", "By Löwdin's projections in the DFT code, Ir1's d orbitals hold 8.16 electrons, and dxy + dx²−y² − (dxz + dyz)/2 − dz² is +0.09, with z along the axis of Vzz; Ir2's d orbitals hold 8.16 electrons, and dxy + dx²−y² − (dxz + dyz)/2 − dz² is +0.02, with z along the axis of Vzz. These counts move charge from anions to cations, so they compare only between sites with like neighbours, and to about 0.03 electron. A positive imbalance makes Vzz more positive, but uneven p orbitals, which aren't counted, often outweigh it.", "The gradient at Ir1 and Ir2 is less sure than the known error says.", "At Sr, Al1, Al2, Al3 and Al4, a coarser mesh of k-points may change the gradient by up to a quarter, or by 0.04 × 10²¹ V/m² where it is small.", "Where the asymmetry is near 1, Vzz's sign and axis say little."]}, "run_times": {"this_property": ["r²SCAN single point with electric field gradients (28 atoms, 192 k-points): 79 s on 4 vCPUs (Intel Xeon).", "r²SCAN single point with electric field gradients on a coarser k-mesh as a check (28 atoms, 128 k-points): 38 s on 4 vCPUs (Intel Xeon).", "r²SCAN single point (28 atoms, 180 k-points): 21 s on 16 vCPUs (AMD EPYC).", "Together these used 13 vCPU-minutes."]}}